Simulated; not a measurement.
{"material": "amorphous SiO₂/largely crystalline HfO₂ with an oxide layer of W, at 3.6×10¹⁴ cations/cm²", "family": "thinner and thicker dipole layers between amorphous silica and largely crystalline hafnia", "design": {"dopant": "W", "codopant": null, "share": 50, "cations": 4}, "added_cations_1e14_per_cm2": {"W": 3.63}, "method": "Learned potentials made this structure. NEP89 quenched the two films, and PET-MAD relaxed them, and then, with every mass set to 25 u, melted the middle of the stack at 5000 K, held it at 3200 K for 4.5 ps, cooled it to 1400 K in 9 ps and then to 100 K, and relaxed it. r²SCAN at 500 eV (PAW, Γ point, dipole correction) then relaxed it for up to 12 steps, towards 0.12 eV/Å. Atoms tagged 0 stayed where the potentials put them, and those tagged 2 moved as one body. The undoped stacks' and crystalline oxides' values were calculated beforehand in the DFT code, with the same PAW files. A threshold shift is the vacuum step of a blank, which is the same stack with a layer of HfO₂, less this stack's. The blank's layer has as many cations as this one. What HSE06 adds to the blank is taken from a blank with eight. No cell was tested for whether bonds still join the silica to the hafnia.", "check_against_measurements": "At this dose the method failed its check. With La, Al and Y, mean shifts from the blank were 0.165 V off, where predicting no shift gives 0.166, though the three came out in the measured order. From the stack with no layer, which wasn't the check's zero, they were 0.05 V off. The measured values were interpolated or scaled from other doses, and the other elements and quantities are unchecked at this one. No measured shift was compared for W.", "limits": "There is no silicon channel, gate metal or fixed charge, and the layer was put at the interface by hand. The potentials have no explicit long-range electrostatics. PET-MAD's energies favour large dipoles more than r²SCAN's do, so it probably exaggerates differences between layers. The slab's free faces can set its gap. The melt's height is fixed by an assumed volume for each oxide, which the added thickness mostly repeats.", "note": "This is one small glass. Its step scatters from glass to glass by 0.6 to 1.2 V, depending on the layer, so only the mean of many is a prediction. A state's shares are as the DFT code divides it among the atoms, and another division would give other shares.", "zero_of_the_shifts": "The blank only adds HfO₂ to HfO₂, which should shift nothing, yet its vacuum step lies 0.21 ± 0.05 V from that of the stack with no layer, for an unknown cause. So the zero of these shifts is unsure by about that much, and those from the blank were mostly more negative than the measured ones. This layer's mean shift is negative from the blank and positive from the stack with no layer, so the calculation doesn't show which way it moves a threshold.", "threshold_shift_of_all_cells_V": {"mean": -0.189, "standard_error": 0.075, "cells": 126, "mean_from_the_stack_with_no_layer": 0.023}, "r2SCAN": {"vacuum_step_hafnia_less_silica_eV": 1.623, "slab_gap_eV": 1.601, "highest_filled_state_shares": {"Si": 0.0, "O": 0.95, "Hf": 0.05, "W": 0.0}, "lowest_empty_state_shares": {"Si": 0.02, "O": 0.38, "Hf": 0.0, "W": 0.6}, "threshold_shift_V": -2.121, "largest_force_left_eV_per_angstrom": 0.096, "dopants": {"W": {"effective_coordination_number": 4.39, "oxygen_bond_angstrom": 1.82, "share_of_its_oxygens_on_Si": 0.41, "share_of_its_oxygens_on_Hf": 0.29}}, "Si_O_Si_bridges": 41, "oxygens_on_one_Si": 14, "O_O_bonds": 0}, "structure_from_the_learned_potentials": {"cell_angstrom": [10.5, 10.5, 30.0], "elements": "Si O O Si Si Si Si O O Si Si O Si O O O O O O Si O O Si O O O O Si O Si O Si O O O O O O Si O O O Si O Si O Si Si O Si O Si Si O O Si O O O O O O O Si O Si O O O O O O O O O O Hf O O O O O O Hf Hf O Hf Hf Hf Hf O Hf O O Hf Hf Hf O O O O O O Hf Hf O O O O O O O Hf O O Hf O O O O O Hf O Hf O O O O O O O Hf O Hf O Hf Hf O O O Hf O Hf Hf O O O W O O W O O O O O O W O W", "tags": "1110011111001010100011011001101010001010101110000111001010011011011101011112112112111111121112112111212211211121221112212111221212211211211122111111111111111111", "positions_angstrom": [[8.915, 10.198, 13.554], [3.118, 1.786, 9.816], [2.208, 5.921, 10.717], [3.596, 3.694, 6.87], [5.059, 10.08, 8.69], [8.025, 7.274, 14.166], [2.917, 6.126, 14.51], [10.082, 9.865, 12.481], [8.037, 0.932, 12.907], [2.123, 7.202, 11.719], [6.963, 6.134, 8.457], [6.933, 4.547, 8.748], [10.106, 9.084, 11.078], [4.485, 0.013, 5.479], [3.697, 3.708, 11.308], [4.47, 0.942, 7.993], [9.762, 0.082, 14.866], [0.477, 1.61, 8.137], [4.698, 9.013, 7.542], [1.615, 8.083, 7.328], [1.736, 3.526, 13.269], [10.298, 5.926, 9.548], [4.222, 6.594, 6.822], [0.115, 4.623, 11.609], [7.801, 3.179, 11.276], [10.227, 4.294, 7.479], [6.672, 10.283, 8.856], [4.722, 9.007, 11.537], [0.23, 0.572, 17.226], [5.058, 1.201, 6.476], [3.549, 2.329, 14.787], [3.952, 9.093, 6.078], [10.07, 10.299, 9.956], [4.401, 7.62, 5.542], [2.312, 8.982, 6.119], [0.42, 6.954, 7.256], [3.563, 7.907, 11.59], [8.428, 6.353, 7.754], [4.163, 3.072, 9.858], [5.656, 6.439, 7.565], [0.755, 7.932, 11.266], [4.059, 3.789, 8.417], [10.282, 9.865, 16.224], [3.36, 10.205, 15.258], [7.165, 3.202, 9.722], [4.502, 2.638, 6.026], [7.608, 0.792, 7.957], [0.862, 3.185, 7.954], [8.03, 2.126, 8.829], [7.432, 7.487, 11.288], [8.004, 8.903, 13.863], [0.922, 5.062, 10.295], [9.959, 5.845, 7.995], [2.048, 3.235, 6.854], [8.727, 8.306, 10.817], [10.395, 0.1, 8.39], [6.899, 6.755, 9.944], [1.39, 3.783, 9.38], [3.802, 5.15, 6.221], [4.499, 9.812, 10.152], [1.954, 9.964, 10.801], [8.996, 0.065, 7.528], [5.676, 2.971, 16.247], [0.338, 3.325, 12.493], [0.916, 9.347, 8.129], [8.066, 2.562, 12.798], [5.683, 2.6, 10.01], [6.196, 8.45, 11.647], [6.688, 1.162, 6.641], [1.907, 5.504, 15.581], [2.917, 7.122, 7.737], [9.55, 3.008, 13.341], [1.381, 0.943, 20.342], [1.424, 3.801, 19.864], [6.636, 6.759, 18.362], [6.743, 0.359, 24.521], [5.49, 6.723, 16.676], [8.206, 1.616, 16.507], [8.673, 6.135, 22.881], [9.427, 9.898, 19.7], [0.468, 4.749, 17.442], [9.937, 4.095, 22.139], [4.449, 5.164, 17.188], [9.15, 4.447, 18.328], [0.127, 6.565, 16.38], [2.818, 1.293, 12.64], [2.812, 1.1, 18.908], [5.353, 6.332, 19.954], [0.173, 2.501, 21.027], [5.271, 5.935, 23.39], [9.069, 7.657, 20.697], [5.564, 2.526, 21.572], [3.814, 2.246, 20.441], [3.584, 9.527, 23.349], [5.802, 10.407, 19.737], [10.294, 6.025, 21.536], [7.61, 7.713, 22.174], [3.157, 2.943, 17.942], [9.461, 6.84, 14.775], [3.269, 5.839, 19.494], [6.656, 4.937, 24.364], [9.252, 6.655, 17.795], [0.376, 7.636, 22.644], [5.503, 9.978, 23.33], [2.836, 8.68, 16.51], [6.58, 8.397, 20.363], [7.417, 2.802, 22.431], [6.32, 6.102, 21.657], [8.698, 4.408, 16.063], [3.72, 10.108, 20.353], [1.995, 2.598, 22.265], [7.227, 10.011, 18.414], [2.748, 0.67, 22.093], [6.069, 8.006, 23.501], [0.858, 8.66, 15.867], [8.252, 8.195, 18.843], [3.921, 7.547, 21.107], [6.389, 0.391, 21.713], [4.629, 4.222, 22.367], [2.414, 9.736, 18.126], [3.517, 6.667, 23.892], [2.833, 4.163, 21.252], [1.13, 8.108, 20.342], [9.002, 0.715, 18.292], [8.552, 9.393, 22.792], [9.896, 0.927, 22.236], [7.76, 6.638, 12.639], [8.908, 2.522, 24.47], [6.424, 1.881, 19.754], [1.844, 5.761, 21.858], [4.464, 1.413, 22.917], [2.46, 4.848, 17.889], [5.08, 2.23, 12.95], [8.185, 1.051, 23.351], [9.523, 2.461, 19.223], [10.233, 9.373, 21.529], [8.31, 4.178, 23.566], [9.103, 9.183, 17.098], [7.258, 3.722, 17.897], [5.378, 4.317, 19.857], [2.467, 7.794, 22.648], [1.462, 9.725, 22.397], [5.315, 2.959, 18.312], [2.763, 8.064, 19.441], [3.979, 4.968, 13.895], [1.921, 7.092, 17.623], [3.843, 7.259, 15.242], [4.501, 0.671, 14.235], [5.97, 0.504, 15.046], [7.213, 3.154, 14.054], [2.015, 1.128, 11.092], [9.195, 5.238, 20.02], [4.62, 9.984, 12.822], [4.734, 0.893, 18.228], [2.061, 6.73, 13.273], [0.458, 2.042, 11.434], [4.423, 8.087, 17.749], [7.46, 3.11, 15.944], [6.819, 6.888, 15.185], [3.626, 3.304, 13.22]]}, "structure_after_r2SCAN": {"cell_angstrom": [10.5, 10.5, 30.0], "elements": "Si O O Si Si Si Si O O Si Si O Si O O O O O O Si O O Si O O O O Si O Si O Si O O O O O O Si O O O Si O Si O Si Si O Si O Si Si O O Si O O O O O O O Si O Si O O O O O O O O O O Hf O O O O O O Hf Hf O Hf Hf Hf Hf O Hf O O Hf Hf Hf O O O O O O Hf Hf O O O O O O O Hf O O Hf O O O O O Hf O Hf O O O O O O O Hf O Hf O Hf Hf O O O Hf O Hf Hf O O O W O O W O O O O O O W O W", "tags": "1110011111001010100011011001101010001010101110000111001010011011011101011112112112111111121112112111212211211121221112212111221212211211211122111111111111111111", "positions_angstrom": [[8.695, 10.467, 13.468], [3.13, 1.825, 9.852], [2.165, 6.051, 10.696], [3.596, 3.694, 6.87], [5.059, 10.08, 8.69], [7.847, 7.599, 14.117], [2.757, 6.386, 14.537], [9.882, 9.995, 12.459], [7.855, 1.202, 12.781], [2.016, 7.317, 11.728], [6.963, 6.134, 8.457], [6.933, 4.547, 8.748], [9.999, 9.18, 11.09], [4.485, 0.013, 5.479], [3.678, 3.835, 11.295], [4.47, 0.942, 7.993], [9.504, 0.494, 14.743], [0.477, 1.61, 8.137], [4.698, 9.013, 7.542], [1.615, 8.083, 7.328], [1.655, 3.673, 13.304], [10.299, 5.941, 9.534], [4.222, 6.594, 6.822], [0.108, 4.694, 11.584], [7.814, 3.383, 11.203], [10.227, 4.294, 7.479], [6.672, 10.283, 8.856], [4.639, 9.104, 11.535], [0.007, 1.164, 17.081], [5.058, 1.201, 6.476], [3.501, 2.551, 14.797], [3.952, 9.093, 6.078], [10.089, 10.378, 9.957], [4.401, 7.62, 5.542], [2.312, 8.982, 6.119], [0.42, 6.954, 7.256], [3.452, 8.048, 11.698], [8.428, 6.353, 7.754], [4.16, 3.121, 9.895], [5.656, 6.439, 7.565], [0.658, 8.049, 11.241], [4.059, 3.789, 8.417], [10.056, 10.408, 16.149], [3.289, 10.511, 15.062], [7.155, 3.226, 9.704], [4.502, 2.638, 6.026], [7.608, 0.792, 7.957], [0.862, 3.185, 7.954], [8.03, 2.126, 8.829], [7.366, 7.578, 11.241], [7.728, 9.212, 13.749], [0.939, 5.101, 10.284], [9.959, 5.845, 7.995], [2.048, 3.235, 6.854], [8.635, 8.419, 10.72], [10.395, 0.1, 8.39], [6.893, 6.752, 9.933], [1.39, 3.783, 9.38], [3.802, 5.15, 6.221], [4.4, 9.823, 10.103], [1.929, 10.068, 10.971], [8.996, 0.065, 7.528], [5.479, 3.516, 16.049], [0.269, 3.425, 12.519], [0.916, 9.347, 8.129], [7.974, 2.824, 12.753], [5.68, 2.614, 10.015], [6.085, 8.488, 11.53], [6.688, 1.162, 6.641], [1.758, 5.835, 15.646], [2.917, 7.122, 7.737], [9.464, 3.172, 13.351], [1.112, 1.634, 20.196], [1.209, 4.504, 19.716], [6.426, 7.351, 18.277], [6.474, 1.057, 24.392], [5.281, 7.184, 16.61], [8.019, 2.216, 16.361], [8.404, 6.833, 22.751], [9.198, 10.566, 19.581], [0.156, 5.335, 17.431], [9.668, 4.793, 22.01], [4.295, 5.645, 17.231], [8.822, 5.1, 18.268], [-0.095, 7.092, 16.358], [2.799, 1.489, 12.655], [2.56, 1.677, 18.77], [5.1, 6.927, 19.838], [-0.097, 3.174, 20.926], [5.001, 6.633, 23.261], [8.826, 8.333, 20.576], [5.303, 3.225, 21.412], [3.535, 2.846, 20.329], [3.314, 10.224, 23.219], [5.558, 11.088, 19.607], [10.017, 6.718, 21.431], [7.34, 8.411, 22.045], [2.875, 3.512, 17.803], [9.317, 7.332, 14.7], [3.037, 6.46, 19.428], [6.386, 5.634, 24.235], [9.002, 7.29, 17.695], [0.106, 8.334, 22.515], [5.234, 10.676, 23.201], [2.612, 9.142, 16.401], [6.342, 9.093, 20.217], [7.148, 3.5, 22.302], [6.068, 6.789, 21.528], [8.512, 4.993, 15.917], [3.453, 10.726, 20.186], [1.726, 3.296, 22.136], [7.006, 10.707, 18.299], [2.478, 1.368, 21.964], [5.799, 8.704, 23.371], [0.626, 9.199, 15.803], [7.99, 8.856, 18.748], [3.698, 8.201, 21.005], [6.119, 1.089, 21.584], [4.36, 4.92, 22.238], [2.227, 10.305, 17.93], [3.247, 7.365, 23.763], [2.575, 4.867, 21.174], [0.926, 8.792, 20.237], [8.779, 1.364, 18.178], [8.282, 10.09, 22.662], [9.626, 1.625, 22.106], [7.692, 6.832, 12.637], [8.638, 3.22, 24.341], [6.168, 2.556, 19.598], [1.574, 6.459, 21.729], [4.194, 2.111, 22.788], [2.137, 5.382, 17.903], [5.031, 2.438, 12.969], [7.916, 1.749, 23.222], [9.257, 3.129, 19.119], [9.971, 10.063, 21.423], [8.04, 4.876, 23.436], [8.853, 9.792, 17.022], [6.977, 4.376, 17.701], [5.132, 4.905, 19.773], [2.197, 8.492, 22.519], [1.192, 10.423, 22.267], [5.031, 3.608, 18.135], [2.555, 8.689, 19.348], [3.82, 5.21, 13.928], [1.668, 7.619, 17.539], [3.635, 7.611, 15.158], [4.564, 0.892, 14.14], [5.959, 0.678, 15.064], [7.106, 3.573, 13.889], [1.982, 1.243, 11.135], [8.853, 5.898, 19.939], [4.682, 10.181, 12.739], [4.492, 1.533, 18.082], [1.859, 6.842, 13.26], [0.409, 2.13, 11.491], [4.182, 8.57, 17.635], [7.272, 3.704, 15.803], [6.626, 7.21, 15.107], [3.532, 3.518, 13.285]]}, "run_times": ["melt and quench of 2 cells with the learned potential PET-MAD, 64 runs (160 atoms): 2,167 to 4,503 s each on 4 vCPUs (AMD EPYC, Intel Xeon).", "r²SCAN relaxation, 128 runs (160 atoms): 120 to 863 s each on 16 vCPUs (AMD EPYC, Intel Xeon).", "HSE06 single point, 4 runs (160 atoms): 440 to 1,287 s each on 16 vCPUs (AMD EPYC, Intel Xeon)."]}